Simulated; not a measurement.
{"material": "amorphous Al₈₀Zr₂₀ oxynitride with 16% N", "family": "silicate glasses and oxynitrides", "design": {"base": "Al", "second": "Zr", "second_percent": 20, "third": null, "third_percent": 0, "fourth": null, "fourth_percent": 0, "nitrogen": 16}, "nominal_atomic_percent": {"Al": 32.24, "N": 9.55, "O": 50.15, "Zr": 8.06}, "method": "One cell of this glass, which learned potentials quenched from the melt and DFT then relaxed. One cell's values scatter about the glass's. Springs kept the hot anions from pairing. So fast a quench leaves more disorder than a real glass has, and the composition may really crystallise or unmix. VASP then calculated the cells in r²SCAN+rVV10 at one k-point, without spin. A cell counts as relaxed if no force is over 0.15 eV/Å. A learned potential proposes how the ions follow a strain or a field, and directions in which it slides are pinned. That can leave one cell's modulus a fifth too high. The moduli are Voigt's averages, an upper bound. Neighbours are counted within 1.32 times the cation's usual distance to its three nearest anions, and their means are over the cations. The mean bond length averages each kind of bond's median. The formation energy is from the elements' crystals and molecules, whose runs had their own cutoff and k-meshes, with no correction. The electrons' responses are plain r²SCAN's. The spectrum is of independent electrons on a finer mesh, with the empty bands raised by HSE06's shift. Tauc's line is fitted where α is 30,000 to 200,000 per cm, and no gap is given where it ends well below the cells' lowest transitions. The index is at 633 nm, from ε∞ in a finite field, with that spectrum's dispersion.", "check_against_measurements": {"summary": "Against measurements on dense films and bulk glasses of oxides and oxynitrides, this method's mean error, and its root-mean-square error in a change, were: density 1% low and 5% (45 cases); Young's modulus 18% low and 21% (29 cases); index 1% high and 3% (34 cases); dielectric constant κ 3% low and 37% (76 cases); Tauc gap 13% low and 23% (31 cases, and 1 with no value). Over amorphous materials of all sorts, they were 1% high and 2% for 50 bond lengths, and 1% high and 13% for 53 coordination numbers. No formation energy or thermal conductivity was compared.", "properties": {"density": {"bar": "met", "least_change_taken_as_resolved": "12%"}, "Young's modulus": {"bar": "missed, with an error in a change of 21% (23% among films), against a bar of 11% and 64% for predicting no change", "least_change_taken_as_resolved": "26%"}, "refractive index": {"bar": "missed, with an error in a change of 4.1% among films, against a bar of 3.5% and 19% for predicting no change", "least_change_taken_as_resolved": "7%"}, "dielectric constant κ": {"bar": "missed, with an error in a change of 37% (45% among films), against a bar of 15% and 90% for predicting no change", "least_change_taken_as_resolved": "57%"}, "Tauc gap": {"bar": "missed, with an error in a change of 23%, against a bar of 9% and 39% for predicting no change", "least_change_taken_as_resolved": "26%"}, "mean bond length": {"bar": "missed, with an error in a change of 2.7% among films, against a bar of 2% and 22% for predicting no change", "least_change_taken_as_resolved": "4%"}, "mean coordination number": {"bar": "missed, with an error in a change of 13% (15% among films), against a bar of 10% and 69% for predicting no change", "least_change_taken_as_resolved": "17%"}}}, "atoms_in_the_cell": {"Al": 34, "N": 10, "O": 52, "Zr": 8}, "density_g_per_cm3": 3.671, "youngs_modulus_gpa": 130.582, "mean_coordination": 4.786, "mean_bond_length_angstrom": 1.901, "formation_energy_ev_per_atom": -2.955, "static_dielectric_constant": 13.785, "refractive_index": 1.886, "tauc_gap_ev": 3.749, "bulk_modulus_gpa": 105.171, "shear_modulus_gpa": 50.493, "electronic_dielectric_constant": 3.452, "hse06_gap_between_levels_at_gamma_ev": 4.253, "failures": [], "structure_from_the_learned_potential": {"cubic_cell_side_angstrom": 10.579, "positions_angstrom": {"Al": [[6.232, 4.249, 1.53], [3.519, 3.625, 6.628], [3.557, 6.04, 0.579], [2.439, 1.226, 5.027], [7.738, 3.657, 4.324], [2.91, 5.14, 4.001], [6.715, 10.534, 7.888], [7.167, 7.374, 0.593], [1.558, 6.609, 6.63], [0.543, 7.344, 4.065], [9.808, 2.985, 8.141], [6.794, 7.336, 7.744], [1.54, 1.399, 7.901], [5.382, 5.582, 5.385], [4.474, 8.315, 10.466], [3.213, 3.582, 1.42], [8.589, 1.036, 2.378], [0.842, 10.392, 2.957], [7.475, 1.042, 4.856], [7.426, 2.092, 10.086], [8.882, 8.155, 5.608], [8.96, 4.34, 1.376], [5.11, 6.985, 2.521], [3.948, 6.569, 7.904], [0.987, 5.69, 1.449], [4.822, 2.83, 3.961], [9.199, 7.299, 2.255], [6.103, 0.013, 0.319], [9.3, 0.291, 7.111], [0.883, 9.451, 5.81], [4.64, 1.545, 8.252], [6.624, 9.035, 3.778], [4.018, 10.454, 2.953], [8.501, 5.201, 6.33]], "N": [[4.21, 4.17, 5.034], [2.001, 2.266, 1.161], [2.758, 7.919, 7.353], [2.7, 5.195, 2.148], [0.72, 0.053, 10.144], [0.936, 2.885, 8.863], [10.429, 4.737, 10.545], [6.112, 1.04, 9.308], [5.342, 6.701, 6.805], [4.705, 0.32, 1.34]], "O": [[0.558, 6.033, 8.058], [6.672, 7.789, 2.538], [3.059, 1.128, 8.921], [7.172, 8.626, 5.352], [6.034, 8.91, 7.868], [3.463, 4.341, 10.381], [4.347, 6.778, 9.598], [7.405, 10.579, 3.418], [0.934, 1.185, 4.091], [10.215, 1.772, 6.953], [2.404, 10.177, 2.249], [10.221, 8.084, 9.555], [7.712, 0.716, 0.774], [0.251, 7.724, 6.048], [7.466, 6.873, 9.385], [4.881, 9.37, 4.105], [2.628, 10.103, 5.594], [8.494, 10.11, 8.547], [8.889, 4.474, 7.891], [3.938, 7.678, 1.433], [9.617, 9.805, 5.774], [0.397, 7.182, 2.242], [1.871, 6.453, 10.523], [0.912, 10.221, 7.51], [3.834, 1.38, 3.965], [3.144, 9.245, 9.911], [4.865, 3.33, 2.209], [2.435, 2.167, 6.508], [9.02, 2.078, 9.423], [9.429, 2.566, 1.682], [6.411, 2.42, 4.547], [10.373, 4.73, 2.545], [8.465, 6.113, 1.093], [4.977, 0.3, 6.951], [7.026, 4.934, 5.392], [8.588, 8.517, 1.107], [4.725, 3.164, 7.738], [7.627, 0.791, 6.561], [8.749, 1.99, 4.014], [0.84, 9.06, 4.05], [9.343, 4.2, 5.124], [1.765, 3.723, 4.37], [2.818, 5.179, 7.388], [9.256, 7.322, 4.04], [5.626, 5.86, 1.196], [7.285, 3.646, 0.272], [8.402, 6.897, 6.907], [6.14, 8.818, 0.065], [7.56, 4.259, 2.701], [10.011, 0.067, 1.947], [1.813, 6.31, 4.836], [4.583, 6.427, 4.034]], "Zr": [[1.721, 4.711, 9.273], [1.479, 8.783, 8.932], [2.883, 0.502, 0.371], [9.422, 9.831, 10.398], [0.259, 2.14, 0.186], [4.429, 9.063, 6.266], [9.441, 6.131, 9.295], [0.057, 3.177, 3.806]]}}, "structure_relaxed_by_dft": {"cubic_cell_side_angstrom": 10.581, "positions_angstrom": {"Al": [[6.247, 4.267, 1.532], [3.526, 3.628, 6.631], [3.539, 6.054, 0.571], [2.432, 1.246, 5.013], [7.744, 3.655, 4.333], [2.908, 5.133, 3.997], [6.722, 10.541, 7.882], [7.149, 7.352, 0.598], [1.549, 6.606, 6.629], [0.532, 7.331, 4.071], [9.823, 2.991, 8.128], [6.788, 7.333, 7.759], [1.538, 1.396, 7.883], [5.379, 5.583, 5.381], [4.468, 8.332, 10.477], [3.223, 3.594, 1.413], [8.594, 1.034, 2.381], [0.833, 10.372, 2.961], [7.476, 1.038, 4.862], [7.429, 2.1, 10.077], [8.884, 8.168, 5.617], [8.964, 4.333, 1.382], [5.103, 6.993, 2.527], [3.945, 6.573, 7.905], [0.973, 5.693, 1.449], [4.826, 2.826, 3.959], [9.186, 7.299, 2.264], [6.117, 0.006, 0.316], [9.315, 0.288, 7.122], [0.899, 9.447, 5.818], [4.646, 1.544, 8.244], [6.624, 9.051, 3.777], [4.008, 10.453, 2.955], [8.503, 5.214, 6.33]], "N": [[4.212, 4.166, 5.034], [2.012, 2.282, 1.133], [2.756, 7.923, 7.343], [2.691, 5.201, 2.139], [0.712, 0.052, 10.169], [0.948, 2.887, 8.859], [10.432, 4.732, 10.556], [6.113, 1.041, 9.311], [5.337, 6.713, 6.799], [4.701, 0.287, 1.331]], "O": [[0.567, 6.049, 8.07], [6.663, 7.795, 2.554], [3.061, 1.123, 8.91], [7.185, 8.678, 5.354], [6.041, 8.916, 7.864], [3.474, 4.356, 10.38], [4.331, 6.8, 9.598], [7.399, 0.013, 3.404], [0.924, 1.175, 4.082], [10.253, 1.758, 6.965], [2.398, 10.189, 2.247], [10.207, 8.083, 9.574], [7.72, 0.726, 0.769], [0.242, 7.72, 6.051], [7.462, 6.858, 9.39], [4.878, 9.37, 4.103], [2.626, 10.126, 5.592], [8.496, 10.111, 8.547], [8.921, 4.492, 7.888], [3.934, 7.677, 1.434], [9.633, 9.81, 5.781], [0.381, 7.182, 2.242], [1.857, 6.459, 10.521], [0.924, 10.202, 7.526], [3.83, 1.383, 3.948], [3.135, 9.247, 9.907], [4.871, 3.351, 2.211], [2.444, 2.173, 6.504], [9.018, 2.099, 9.406], [9.443, 2.558, 1.69], [6.413, 2.418, 4.552], [10.376, 4.728, 2.552], [8.464, 6.107, 1.104], [4.998, 0.313, 6.943], [7.027, 4.936, 5.396], [8.569, 8.511, 1.119], [4.725, 3.171, 7.75], [7.647, 0.809, 6.57], [8.752, 1.988, 4.02], [0.855, 9.043, 4.057], [9.35, 4.202, 5.135], [1.787, 3.687, 4.348], [2.819, 5.179, 7.389], [9.245, 7.321, 4.05], [5.658, 5.888, 1.192], [7.304, 3.65, 0.282], [8.387, 6.913, 6.903], [6.142, 8.813, 0.061], [7.567, 4.252, 2.708], [9.997, 0.038, 1.964], [1.792, 6.281, 4.84], [4.564, 6.416, 4.03]], "Zr": [[1.732, 4.707, 9.269], [1.476, 8.752, 8.944], [2.887, 0.509, 0.363], [9.409, 9.822, 10.417], [0.266, 2.134, 0.177], [4.444, 9.064, 6.27], [9.444, 6.122, 9.317], [0.057, 3.172, 3.806]]}}, "run_times": ["melt and quench on the learned potential PET-MAD-S 1.6 (with VASP's single points, to correct its pressure), 6 runs (97 to 104 atoms): 5,369 to 9,700 s each on 4 vCPUs (AMD EPYC).", "r²SCAN+rVV10 relaxation in VASP, 6 runs (97 to 104 atoms): 188 to 534 s each on 16 vCPUs (AMD EPYC, Intel Xeon).", "r²SCAN response to a field in VASP, 4 runs (97 to 104 atoms): 565 to 1,370 s each on 16 vCPUs (AMD EPYC, Intel Xeon).", "r²SCAN+rVV10 force constants in VASP, 4 runs (97 to 104 atoms): 354 to 523 s each on 16 vCPUs (Intel Xeon).", "r²SCAN+rVV10 elastic constants in VASP, 6 runs (97 to 104 atoms): 629 to 1,268 s each on 16 vCPUs (AMD EPYC, Intel Xeon).", "HSE06 levels in VASP, 4 runs (97 to 104 atoms): 58 to 96 s each on 16 vCPUs (AMD EPYC, Intel Xeon).", "r²SCAN optical spectrum in VASP, 4 runs (97 to 104 atoms): 327 to 998 s each on 16 vCPUs (AMD EPYC, Intel Xeon)."]}